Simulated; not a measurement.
{"formula": "GdRh2Si2", "space_group": "I4/mmm", "property": "Mössbauer parameters", "of": {"nucleus": "155Gd"}, "method": {"name": "r²SCAN", "program": "dft", "known_error": "In our tests its isomer shifts missed 17 measured ones by 0.02 mm/s on average, of a range of 0.7."}, "notes": ["The parameters are for atoms at rest. Velocities are for the γ ray of 86.5 keV. The coupling is eQVzz, for the ground level's tabulated quadrupole moment Q of +1270 mb (Stone, IAEA, INDC(NDS)-0833, 2021).", "The isomer shift is against a source in SmPd₃, from the density at the nucleus by a straight line that is fitted to the measured shifts of 17 sites. Thirteen of those sites are in closely related silicides, and none is in an oxide. In our tests on three metals, Vzz was 0.4 to 1.6 times the measured one.", "Spin–orbit coupling is left out, which can move the gradients at and beside Gd. In our tests it moved some heavy elements' by next to nothing, and Bi's in Bi₂Se₃ by over half.", "The gradients are those of the magnetic state, whose order, uneven filling of the orbitals or slight distortion can give a site a gradient or an asymmetry that the structure's symmetry forbids.", "The remaining notes are on the crystal's structure and ground state.", "r²SCAN can choose the wrong magnetic order in a metal."], "values": {"sites": {"Gd": {"isomer_shift_mm_per_s": 0.51, "quadrupole_coupling_mm_per_s": -2.87, "Vzz_1e21_V_per_m2": -6.53, "asymmetry": 0, "Vzz_axis": "along c"}}}, "structure": {"cell": {"a": 4.049, "c": 10.022}, "sites": [["Gd", "2a", 0, 0, 0], ["Rh", "4d", 0, 0.5, 0.25], ["Si", "4e", 0, 0, 0.3765]], "relaxed_in": "r²SCAN", "starting_structure": "a calculated one from the Materials Project"}, "ground_state": {"method": "r²SCAN", "program": "dft", "energy_above_hull_meV_per_atom": 0, "magnetic_order": "antiferromagnetic"}, "notes_on_the_results": {"notes": ["No hyperfine field is given, since in our tests at Eu and Gd its contact part was 3 to 8 times the whole measured field."]}, "run_times": {"this_property": ["r²SCAN single point with electric field gradients, 2 runs (10 atoms, spin-polarised): 40 s (1,152 k-points) and 54 s (2,352 k-points) on 16 vCPUs (AMD EPYC)."]}}